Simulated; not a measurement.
{"formula": "Fe3Pt2", "space_group": "P4/mmm", "property": "magnetocrystalline anisotropy and orbital moments", "method": {"name": "r²SCAN with spin–orbit coupling, in the projected form, by second variation, summed by tetrahedra", "program": "dft", "known_error": "On 20 ferromagnetic metals in our tests, given their measured structures and orders, it had the measured easy direction for 16 and the anisotropy constant within a factor of two for 10, but another order can reverse its sign. r²SCAN has no unique form for spins that can tilt. On 60 random magnets with small cells, in the DFT code but with smearing, older PAW data and coarser k-meshes, the spin–orbit part in its multicollinear form, which we trust less, differed from the projected form's by a median of 21%, and had the other sign for 6. In the projected form, second variation came within 10% of self-consistent runs for 56 of the 58 of those that had both."}, "notes": ["The anisotropy field is 2K/M, the magnetic hardness is √(K/μ₀M²), and the bound on the energy product is for a coercivity as large as that field.", "With so heavy an element, second variation can be a third off a self-consistent result.", "The anisotropy is for 0 K, and includes the dipolar energy. We haven't tested the orbital moments against measurements.", "An element's sites are numbered as they come in the structure.", "The remaining notes are on the crystal's structure and ground state.", "r²SCAN puts the magnetic metals Cr, Fe and Co too low in energy beside many of their compounds, so one that has been made can seem unstable, most of all where that element is among its competing phases.", "r²SCAN can give a metal moments that are too large, or that the real one lacks, and can choose the wrong order."], "values": {"anisotropy_constant_MJ_per_m3": 6.06, "anisotropy_energy_meV_per_magnetic_atom": 0.85, "easy_axis": "c", "direction_is_clear_of_the_k_point_error": true, "anisotropy_field_T": 8.9, "magnetic_hardness_parameter": 1.61, "bound_on_the_energy_product_kJ_per_m3": 582, "spin_magnetisation_T": 1.71, "orbital_moments_μB": {"spins along c": {"Fe1": 0.069, "Fe2": 0.054, "Fe3": 0.065, "Fe4": 0.06, "Pt1": 0.082, "Pt2": 0.086}, "spins along a": {"Fe1": 0.068, "Fe2": 0.052, "Fe3": 0.072, "Fe4": 0.054, "Pt1": 0.086, "Pt2": 0.091}}}, "structure": {"cell": {"a": 2.762, "c": 17.739}, "sites": [["Fe", "1a", 0, 0, 0], ["Fe", "1d", 0.5, 0.5, 0.5], ["Fe", "2g", 0, 0, 0.2076], ["Fe", "2g", 0, 0, 0.4126], ["Pt", "2h", 0.5, 0.5, 0.1032], ["Pt", "2h", 0.5, 0.5, 0.3131]], "relaxed_in": "r²SCAN", "starting_structure": "a guess, made by putting other elements into another crystal's structure, and relaxing or resizing it with learned potentials"}, "ground_state": {"method": "r²SCAN", "program": "dft", "energy_above_hull_meV_per_atom": 16, "magnetic_order": "ferromagnetic"}, "notes_on_the_results": {"notes": ["Spin–orbit coupling is added to the collinear state by second variation. In r²SCAN the spin moments within atomic spheres are Fe1 3.30, Fe2 2.83, Fe3 3.31, Fe4 3.09, Pt1 0.41, Pt2 0.43 μB. The magnetic atoms are taken to be those of Fe1, Fe2, Fe3 and Fe4.", "The easy axis is c. Spins at right angles to it, along a, cost 0.85 meV per magnetic atom more, so K = 6.06 MJ/m³, to within about 0.28 from the k-points and how they are summed.", "In meV per magnetic atom, the energy along a less that along c is made of +0.87 from spin–orbit coupling in second variation with smearing, +0.02 from removing the smearing and −0.04 from the dipolar fields between the atoms (without a sample's shape). Half the change in each element's spin–orbit energy is Fe −0.23, Pt +1.04. That splits what two elements cause together equally between them, and would add up to the first part if second order were exact.", "Orbital moments are means over a site's atoms, projected on orthogonalised (Löwdin) atomic orbitals, in second variation, and positive where parallel to the atom's spin.", "The dipolar part is summed over the spin density of the run without spin–orbit coupling. It leaves out each atom's field on itself, taking an atom to be all the points that lie nearest to it.", "In its projected form, r²SCAN sees the spin density only along the direction that is being tested, so a tilt of the spins away from that direction has no exchange field.", "The finest k-mesh has 3,200 points. The directions' energies are summed on it by tetrahedra, which have no smearing but converge more slowly with the k-mesh. The density, the spin and orbital moments and the elements' shares have a Gaussian smearing of 0.1 eV. The PAW data and the cutoff, of 627 eV, are the defaults of the DFT code."]}, "run_times": {"this_property": ["r²SCAN single point (10 atoms, 400 k-points, spin-polarised): 53 s on 4 vCPUs (Intel Xeon).", "NumPy and SciPy, dipolar sum over the spin density: 8 s on 4 vCPUs (Intel Xeon).", "r²SCAN single point with force-theorem magnetic anisotropy, continued from the converged state (10 atoms, 400 k-points, 3,200-point k-mesh for the non-self-consistent bands, spin-polarised): 8.2 min on 4 vCPUs (Intel Xeon).", "Together these used 37 vCPU-minutes."]}}